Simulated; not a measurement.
{"molecule": "Me2NNH2", "what": "The cross section and rate for the ionisation of 1,1-dimethylhydrazine by electrons, with its polarisability, in the gas", "formula": "C2H8N2", "smiles": "CN(C)N", "about": "Each species is calculated as one molecule in vacuum, in its lowest form found. Molecules are chosen to fill series, and some have never been made.", "series": ["The ions of hydrazines, in the gas"], "method": {"structure": "The lowest form found of the neutral, a singlet, from starts that the learned potential OrbMol-v2 proposed. It was relaxed in ωB97X-D3(BJ), in PySCF.", "cross_section": "The binary-encounter-Bethe (BEB) model of Kim and Rudd (Phys. Rev. A 50, 3954), a formula with no fitted constant, on the binding and kinetic energies of Hartree–Fock orbitals from PySCF 2.15.1. Those are in def2-TZVP. The level with the largest share (100%) of the orbital that ωB97X-D3(BJ)'s ion lacks is moved to ωB97M-V's vertical ionisation energy, as is any that lies above that, and the others keep Hartree–Fock's energies, which are often too deep. The rates depend strongly on those levels, so they're rougher than the peak. It's the total over all the ions that a collision gives, but leaves out excitation followed by autoionisation. Orbitals of like energies are listed together.", "on_G₀W₀'s_levels": "The same sum, on ωB97X-D3(BJ)'s orbitals in that basis, with their binding energies from PySCF's G₀W₀ (density-fitted, by analytic continuation), and with no level moved. Each estimates a band of the photoelectron spectrum, without spin–orbit coupling, though beyond about 20 eV a real band often breaks up into satellites. Levels that DFT puts deeper than 40 eV only keep DFT's energies, and are marked so. A level's make-up is Löwdin's, in the free atoms' orbitals.", "dipole_and_polarisability": "ωB97M-V without its VV10 term, in PySCF, with all electrons in x2c-TZVPPall and diffuse functions. The polarisability is the electronic part alone, from the dipole in small static fields."}, "checks_against_measurements": ["On 13 measured peak cross sections of main-group molecules (etchants, CO2 and halides of Si, Ga, Ge and Sn), BEB on Hartree–Fock's levels is off by a mean of 1.54 Å² (20.6%), and it misses the limits that were set beforehand (20% in values, 50% in their differences, and 85% of those with the right sign). Its mean signed error is -9.8%, and its largest is 3.71 Å². Its differences between related molecules are 38% off, and 10 of the 11 that are clearly not zero have the right sign. On those 13, BEB on G₀W₀'s levels is off by 22.7%, and misses the limits too. On 7 more (alcohols, oxides of nitrogen and C2H2), which are too few to judge, the two are off by 12.5% and 20.6%, or 16.1% and 19.5% with a rough value for SiMe4.", "The rates, and the cross sections away from the peak, aren't checked.", "On 240 measured photoelectron bands up to 20 eV, of 50 small closed-shell molecules with no metal (matched in order), G₀W₀ is off by a mean of 0.24 eV (1.6%) and at most 1.0 eV, which passes the limit of 3% that was set beforehand. On 58 measured first bands of closed shells, many with heavy atoms, G₀W₀ is off by a mean of 0.15 eV (1.3%) and at most 0.5 eV, which passes the limit of 3% that was set beforehand. Radicals' aren't checked.", "On 16 measured polarisabilities (of hydrides, halides, three metallocenes and OsO4), ωB97M-V is off by a mean of 0.31 Å³ (3.6%), which passes the limit of 6% that was set beforehand, as do its trends. Its mean signed error is -2.2%, and its largest is 0.93 Å³. Its differences between related molecules are 11% off, and 23 of the 23 that are clearly not zero have the right sign."], "vertical_ionisation_energy_eV": {"ωB97M-V": 8.8, "PBE0-D3(BJ)": 8.64, "r²SCAN-D4": 8.54, "B2GP-PLYP-D3(BJ)": 8.79, "CCSD(T)": 8.88}, "Hartree–Fock_orbitals_[binding_eV,kinetic_eV,electrons]": [[10.0, 45.7, 2, "moved to the ionisation energy"], [11.1, 46.9, 2], [13.9, 33.2, 2], [14.3, 35.5, 2], [14.8, 28.3, 2], [15.9, 30.6, 2], [16.8, 34.3, 2], [17.7, 35.2, 2], [18.6, 32.3, 2], [22.5, 40.8, 2], [25.9, 37.2, 2], [29.0, 48.0, 2], [35.0, 49.0, 2], [305.9, 435.9, 4], [423.6, 602.0, 4]], "BEB_cross_section_Å²": {"10 eV": 0.171, "12 eV": 0.531, "15 eV": 1.26, "20 eV": 3.24, "30 eV": 6.53, "50 eV": 9.48, "70 eV": 10.2, "100 eV": 10.1, "200 eV": 8.15, "500 eV": 4.84, "1000 eV": 2.94}, "its_peak": {"eV": 79, "Å²": 10.3}, "BEB_rate_coefficient_for_Maxwellian_electrons_m³_per_s": {"kT = 2 eV": {"value": 2.8e-16, "with_the_methods'_highest_and_lowest_ionisation_energies": [2.6e-16, 3.1e-16]}, "kT = 3 eV": {"value": 2e-15, "with_the_methods'_highest_and_lowest_ionisation_energies": [1.9e-15, 2.1e-15]}, "kT = 5 eV": {"value": 1.2e-14, "with_the_methods'_highest_and_lowest_ionisation_energies": [1.2e-14, 1.3e-14]}, "kT = 10 eV": {"value": 6.6e-14, "with_the_methods'_highest_and_lowest_ionisation_energies": [6.5e-14, 6.7e-14]}}, "on_G₀W₀'s_levels": {"G₀W₀_levels_[binding_eV,kinetic_eV,electrons,make-up]": [[9.0, 47.0, 2, "69% N 2p, 20% H 1s"], [10.1, 47.6, 2, "82% N 2p"], [13.3, 33.5, 2, "53% C 2p, 34% H 1s"], [13.7, 35.9, 2, "42% C 2p, 31% H 1s"], [14.2, 29.1, 2, "57% C 2p, 36% H 1s"], [15.1, 30.9, 2, "42% C 2p, 33% H 1s"], [15.7, 35.2, 2, "43% C 2p, 32% N 2p"], [16.7, 36.5, 2, "44% N 2p, 32% C 2p"], [17.3, 32.6, 2, "56% N 2p, 25% H 1s"], [20.4, 42.0, 2, "33% H 1s"], [23.1, 38.3, 2, "47% C 2s, 31% H 1s"], [25.6, 48.8, 2, "37% N 2s, 23% H 1s"], [30.2, 50.0, 2, "59% N 2s"], [279.9, 435.5, 4, "99% C 1s", "DFT's"], [392.4, 601.5, 4, "100% N 1s", "DFT's"]], "BEB_cross_section_Å²": {"10 eV": 0.128, "12 eV": 0.593, "15 eV": 1.48, "20 eV": 3.79, "30 eV": 7.39, "50 eV": 10.5, "70 eV": 11.2, "100 eV": 11.0, "200 eV": 8.82, "500 eV": 5.2, "1000 eV": 3.16}, "its_peak": {"eV": 76, "Å²": 11.3}, "BEB_rate_coefficient_for_Maxwellian_electrons_m³_per_s": {"kT = 2 eV": 3e-16, "kT = 3 eV": 2.2e-15, "kT = 5 eV": 1.4e-14, "kT = 10 eV": 7.5e-14}, "agreement": "Its first level, at 9.02 eV, is 3% above ωB97M-V's vertical ionisation energy. Its peak is 9% above that on Hartree–Fock's levels, and its rate at kT = 3 eV is 13% above theirs."}, "in_ωB97M-V": {"dipole_moment_D": 1.59, "mean_polarisability_Å³": 7.16}, "atoms_in_ωB97X-D3(BJ)_Å": "C 0.000 0.000 0.000; N -1.161 0.820 -0.299; C -1.378 1.834 0.717; N -2.345 0.047 -0.432; H -0.117 -0.557 0.948; H 0.888 0.631 0.079; H 0.160 -0.719 -0.806; H -0.499 2.480 0.774; H -2.247 2.432 0.445; H -1.551 1.396 1.716; H -2.326 -0.403 -1.339; H -2.374 -0.686 0.280", "run_times": ["ωB97X-D3(BJ) relaxations of a neutral species, with its vibrations, and its single points in four functionals and with spin–orbit coupling, and its ions at that structure, its Hartree–Fock orbitals and its dipole in small fields, in PySCF (12 atoms): 441 s on 4 vCPUs (AMD EPYC).", "ωB97X-D3(BJ) single points of a neutral and its cation, with the neutral's Hartree–Fock orbitals and G0W0 levels, in PySCF (12 atoms): 25 s on 4 vCPUs (AMD EPYC)."]}